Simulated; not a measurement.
{"formula": "HfNb3O6", "space_group": "R-3", "property": "point defect", "of": {"defect": "C on O's site", "site": ["O", "18f", 0.0222, 0.204, 0.6726]}, "method": {"name": "r²SCAN supercell at one k-point, searched from several starting structures in PBEsol, corrected for its size, and set against HSE06's band edges", "program": "VASP 6.6.1, with our DFT code for the band edges and the permittivity, and pydefect 0.10.1 for the correction", "known_error": "Twenty-four acceptors' levels were 0.26 eV from measured ones on average, and mostly too deep; formation energies were 0.5 eV off for Schottky and Frenkel pairs, nearly all in halides, and a like calculation of neutral oxygen vacancies was 0.8 eV off."}, "notes": ["O₂ is taken as no richer than at 1000 K and 1 bar, and all else is at 0 K.", "The remaining notes are on the crystal's structure and ground state.", "The gap in r²SCAN is typically 20 to 30% too narrow, by our tests."], "caution": "Some of these results are doubtful; see the notes after them.", "structure": {"cell": {"a": 8.152, "c": 14.552}, "sites": [["Hf", "6c", 0, 0, 0.2246], ["Nb", "18f", 0.0212, 0.21, 0.4226], ["O", "18f", 0.0222, 0.204, 0.6726], ["O", "18f", 0.0818, 0.5044, 0.8305]], "relaxed_in": "r²SCAN", "starting_structure": "a guess, made by putting other elements into another crystal's structure, and relaxing or resizing it with learned potentials"}, "values": {"host_band_gap_eV": 2.0, "stable_charges": null, "transition_levels": [{"charges": "+2/+1", "above_valence_band_eV": null, "below_conduction_band_eV": null}, {"charges": "+1/0", "above_valence_band_eV": null, "below_conduction_band_eV": null}, {"charges": "0/-1", "above_valence_band_eV": null, "below_conduction_band_eV": null}, {"charges": "-1/-2", "above_valence_band_eV": null, "below_conduction_band_eV": null}], "formation_energy_with_fermi_level_at_valence_band_top_eV": {"+2": 2.97, "+1": null, "0": null, "-1": null, "-2": 5.15}, "formation_energy_with_fermi_level_in_mid_gap_eV": null, "growth_for_these_energies": {"favours_the_defect": "most", "chemical_potentials_from_elements_at_0_K_eV": {"C": -0.6, "O": -3.8}, "in_equilibrium_with": ["solid HfO₂ from the Materials Project", "solid Nb₆C₅ from the Materials Project", "solid NbO₂ from the Materials Project"]}, "unpaired_electrons": {"+2": 0, "+1": 1, "0": 0, "-1": 1, "-2": 0}}, "ground_state": {"method": "r²SCAN", "program": "our DFT code", "energy_above_hull_meV_per_atom": 0, "magnetic_order": "none"}, "notes_on_the_results": {"notes": ["Charges from +2 to −2 were calculated, in a supercell of 80 atoms whose images lie 10.6 Å apart. There, at one k-point, VASP relaxed 13 defect structures with PBEsol, and then, with r²SCAN, the best at each charge that the defect held. A relaxation stops, often at its first step in the second functional, once it is predicted to gain under 4 meV more in the first or 8 meV in the second, and that gain is counted. One that runs out of steps may have up to 50 meV left. The size correction (after Kumagai and Oba) uses a static permittivity of 12.9 to 13.1 by axis. Of two sites it is on the one that is lowest at a charge of −2, by 1.02 eV in PBEsol. Its other charges were started only there, and on another site its levels may differ.", "Aligned by the mean electrostatic potential, HSE06's valence-band top lies 0.35 eV below r²SCAN's, and its conduction-band bottom 0.37 eV above r²SCAN's, whose gap is 1.29 eV with the supercell's settings. These values leave out spin–orbit coupling, which hardly changes the ground state's gap. Unless it is said below, a deep level stays put while those edges move, so its depth changes by that edge's shift.", "At a charge of +1 the hole has a wide orbital made of the band's own states, so that hole's energy is counted from the valence-band top, and moves with it from r²SCAN to HSE06. It isn't clear whether one of its orbitals shifts with a band edge from r²SCAN to HSE06, which leaves its acceptor level (between 0.37 and 0.79 eV above the valence-band top), its level (+2/+1) and its level (−1/−2) unsettled.", "At a charge of −2, it has 3 Nb at 2.05 to 2.18 Å and 1 Hf at 2.17 Å, where O had 3 Nb at 2.11 to 2.30 Å and 1 Hf at 2.18 Å. At a charge of −1, with one unpaired electron and 71% of the atoms' spin on five Nb and one C, it has 3 Nb at 2.04 to 2.17 Å and 1 Hf at 2.20 Å, where O had 3 Nb at 2.11 to 2.30 Å and 1 Hf at 2.18 Å. At a charge of +1, with one unpaired electron and 66% of the atoms' spin on four Nb, it has 3 Nb at 1.99 to 2.20 Å and 1 Hf at 2.29 Å, where O had 3 Nb at 2.11 to 2.30 Å and 1 Hf at 2.18 Å. At a charge of +2, it has 3 Nb at 1.96 to 2.26 Å and 1 Hf at 2.33 Å, where O had 3 Nb at 2.11 to 2.30 Å and 1 Hf at 2.18 Å.", "At a charge of −2 the defect can capture a hole from the valence-band top, which frees 1.10 eV. Its luminescence isn't settled, since its level (−1/−2) turns on whether one of its orbitals moves with a band edge, which is in doubt, so these numbers are only for information. The atoms then move, by 1.1 amu^½ Å in mass-weighted distance, and give 0.28 eV to phonons, so the emission peaks at 0.82 eV. Of that relaxation, 0.12 eV is the correction for the cell's size, mostly for the ions' polarisation beyond it. The motion and its forces are only those within the cell. By the forces that set off that motion, the phonons' mean energy is 55 meV, and so the Huang–Rhys factor is 5.2. That makes the band 0.29 eV wide at half its height in the cold, and 0.33 eV at 300 K. The two states' parabolas cross 0.59 eV up, which is the classical barrier to capture without light. Any error in HSE06's gap passes into these energies.", "The closed shell at a charge of 0 came out unstable beside a stable open one, from whose structure it wasn't started. So a lower form or spin of it may have been missed, and its energy and levels aren't settled. That charge may be the lowest in mid-gap, so the energy there isn't settled.", "These numbers aren't settled, and are only for information. The charges that came out stable are +2, +1, −1 and −2. With the Fermi level at the valence-band top, the formation energy came out at 3.31 eV at a charge of +1, 3.95 eV at 0 and 4.05 eV at −1. Counted from the valence-band top, the runs put the level (+2/+1) at 0.34 eV, the level (+1/−1) at 0.37 eV and the level (−1/−2) at 1.10 eV. In mid-gap the formation energy came out at 3.05 eV.", "Its structure at a charge of 0 isn't described here, and may differ by bonds that are broken or made. Only the nearest neighbours are listed, so longer bonds may be left out."]}, "run_times": {"this_property": ["Our DFT code, r²SCAN single point (20 atoms, 50 k-points): 10 s on 4 vCPUs (Intel Xeon).", "Our DFT code, HSE06 single point with band energies (20 atoms, 4×4×4 k-mesh, bands at 1 k-point): 80 s on 16 vCPUs (Intel Xeon).", "Our DFT code, r²SCAN single point with band energies (20 atoms, 81 k-points, bands at 4 k-points): 19 s on 4 vCPUs (Intel Xeon).", "Our DFT code, r²SCAN DFPT Γ-point phonons, permittivity and Born charges with their ground state (20 atoms, 80 k-points, 6×6×6 k-mesh for the field's response in a reduced basis): 13 min on 16 vCPUs (Intel Xeon).", "pydefect, finite-size charge corrections, 15 runs: 2 to 3 s each on 4 vCPUs (Intel Xeon), summing to 32 s.", "Its runs, timed or not, include those on the perfect crystal, and any on an element, but not those behind its hull of competing phases."]}}